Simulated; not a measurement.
{"material": "amorphous Si₈₉B₆Ca₅ oxynitride with 68% N", "nominal_atomic_percent": {"B": 2.47, "Ca": 2.06, "N": 40.05, "O": 18.85, "Si": 36.58}, "how_its_cells_were_made": "The learned potential PET-MAD-S 1.6 cooled 6 melts of about 101 atoms (starting temperature 4000 to 4400 K) at 110 to 120 K/ps, with its pressure corrected to DFT's, to 45% of their starting temperature, and then to 300 K in a few ps. VASP, in r²SCAN+rVV10 without spin, then relaxed each glass's atoms and volume at 0 K. Springs kept the hot anions from pairing. So fast a quench leaves more disorder than a real glass has, and the composition may really crystallise or unmix.", "caution": "Some of these results are doubtful; see the notes after them.", "cells": 6, "density": {"method": "The volume that VASP's r²SCAN+rVV10 gave after the learned potential's quench.", "known_error": "It was 4% from the measured density (root mean square) in 45 oxide glasses and dense films.", "g_per_cm3": 2.76}, "thermal_conductivity": {"method": "Calculated by the harmonic theory of Allen and Feldman, in r²SCAN+rVV10 without spin, by our plane-wave PAW DFT code. That relaxed each cell's atoms again at its volume, to 0.003 eV/Å, and found its force constants by perturbation theory, at 500 eV and Γ. They were interpolated to 4×4×4 wavevectors, with the long-ranged forces of the Born charges. A mode's diffusivity sums its couplings to the others by the heat flux, and we gave that sum's delta function a Gaussian's standard deviation of 1.7 to 1.8 meV, which is four spacings of the lower half of the modes. The modes have Bose–Einstein statistics, and the structure is frozen at every temperature. Anharmonicity, the long free paths of sound waves, any electrons' heat and a film's interfaces are left out.", "known_error": "It usually reads low, and it failed its check on films. For about 55 bulk oxide glasses at room temperature, it gave a median 0.8 of the measured value, and 0.65 to 1.1 for eight in ten. About a quarter of those were measured as diffusivities, which we multiplied by our own heat capacities. For 19 oxide and nitride films the median was 0.8 too, but that range was 0.5 to 1.6, and it predicted the changes between one laboratory's films no better than assuming none. In–Zn and In–Ga–Zn oxides read 0.45 to 0.75, and no oxide of Hf or Zr could be checked. Other temperatures are nearly unchecked, and the cold values can be much lower still, as Si₃N₄'s was at 100 K.", "numerical_tests": "In tests on three to fourteen oxide cells each, other k-points, a higher cutoff or HSE06 moved the value at 300 K by under 2%. Twice the atoms moved Al₂O₃'s by 2%, and SiO₂'s by −1 ± 8%. VASP's force constants, with our own sum, agreed within 3% in two cells.", "cautions": ["Some of these results are doubtful; see the notes after them."], "at_300_k_w_per_m_k": 1.16, "its_standard_error_over_the_cells": 0.02, "by_cell_at_300_k_w_per_m_k": {"1": 1.2, "2": 1.13, "3": 1.13, "4": 1.22, "5": 1.1, "6": 1.18}, "thermal_diffusivity_at_300_k_mm2_per_s": 0.599, "by_temperature_w_per_m_k": {"100 K": 0.448, "150 K": 0.705, "200 K": 0.901, "250 K": 1.05, "300 K": 1.16, "400 K": 1.31, "500 K": 1.41, "600 K": 1.47}, "notes_on_the_results": {"cautions": ["In cells 1, 3, 4, 5 and 6, halving or doubling the Gaussian changes the value at 100 K by 11 to 14%."]}}, "minimum_thermal_conductivity": {"method": "Cahill and Pohl's formula, for comparison, with the speeds of sound from Voigt's averages of VASP's r²SCAN+rVV10 elastic constants. For those a learned potential proposed how the ions follow a strain.", "known_error": "For about 75 oxides and nitrides, the value at 300 K was a median 1.0 times the measured one, and 0.7 to 1.6 for eight in ten. Such cells' Young's moduli average about a fifth under the measured ones, so the speeds are probably a tenth low.", "longitudinal_and_transverse_speeds_km_per_s": [8.7, 4.97], "at_300_k_w_per_m_k": 1.4, "at_high_temperature_w_per_m_k": 2.0}, "thermodynamics": {"method": "Our harmonic sums over the same r²SCAN+rVV10 modes of our DFT code, at constant volume.", "known_error": "They weren't checked against measurements. They leave out anharmonicity, expansion, the glass transition and the configurational entropy.", "heat_capacity_j_per_g_k": {"100 K": 0.192, "150 K": 0.342, "200 K": 0.479, "250 K": 0.6, "300 K": 0.702, "400 K": 0.858, "500 K": 0.962, "600 K": 1.03}, "vibrational_entropy_at_300_k_j_per_k_and_mole_of_atoms": 11.2, "zero_point_energy_mev_per_atom": 110.0}, "vibrations": {"method": "Our sums over the same harmonic r²SCAN+rVV10 modes and Allen–Feldman diffusivities of our DFT code, with the cells pooled. A participation ratio is 1 where all atoms share a mode's energy equally.", "known_error": "They weren't checked against measurements. In four cells of various glasses, VASP's wavenumbers agreed within about 5 cm⁻¹ (root mean square). So small a cell describes the lowest band poorly, and overstates a localised mode's participation ratio.", "columns": ["per cent of the modes", "their mean diffusivity in mm²/s", "per cent of the conductivity at 300 K", "their mean participation ratio at Γ", "per cent of the infrared intensity at Γ, by the Born charges of every cell"], "by_wavenumber_per_cm": {"0 to 100": [1.8, 1.609, 8.6, 0.19, 0.1], "100 to 200": [9.0, 0.838, 21.3, 0.39, 0.6], "200 to 300": [11.6, 0.742, 22.6, 0.46, 1.1], "300 to 400": [12.9, 0.638, 19.4, 0.49, 2.8], "400 to 500": [11.7, 0.508, 12.3, 0.46, 6.2], "500 to 600": [7.8, 0.433, 5.8, 0.42, 5.6], "600 to 700": [8.0, 0.34, 3.9, 0.35, 6.2], "700 to 800": [8.4, 0.238, 2.2, 0.32, 10.6], "800 to 900": [8.0, 0.219, 1.5, 0.25, 21.2], "900 to 1000": [7.3, 0.218, 1.1, 0.2, 19.8], "1000 to 1100": [6.5, 0.262, 0.9, 0.19, 13.0], "1100 to 1200": [4.5, 0.215, 0.4, 0.12, 6.7], "1200 to 1300": [1.7, 0.161, 0.1, 0.05, 3.7], "1300 to 1400": [0.7, 0.075, 0.0, 0.03, 2.0], "1400 to 1500": [0.1, 0.005, 0.0, 0.03, 0.0], "1500 to 1600": [0.1, 0.01, 0.0, 0.02, 0.1], "1900 to 2000": [0.1, 0.036, 0.0, 0.02, 0.3]}}, "dielectric_response": {"method": "Perturbation theory in r²SCAN+rVV10 by our DFT code, on a shifted 2×2×2 mesh, with the ions' part from the harmonic modes at Γ. One soft mode can dominate that part in a cell, so these are medians over every cell.", "known_error": "These weren't themselves checked against measurements. In 356 oxide cells both constants were a median 2% above those of a method in VASP, whose static constant erred by about 25% against measured oxides. That one was 1.6 to 1.8 times too high for five of nine films with much La or Zr, and only 0.4 to 0.6 of the four highest measured constants, those of Nb₂O₅, SrTa₂O₆, LaLuO₃ and a bismuth borate.", "electronic_dielectric_constant": 3.4, "static_dielectric_constant": 7.23, "mean_born_charges_e": {"B": 2.05, "Ca": 2.43, "N": -2.27, "O": -1.92, "Si": 3.21}}, "notes_on_the_results": {"caution": ["In these cells, as last relaxed in r²SCAN+rVV10 by our DFT code, boron has only two neighbours within 2 Å at 1 of 15 sites. The learned potential's fast quench often leaves such atoms, which a real glass needn't have. In r²SCAN+rVV10, cells with them typically have a harmonic mode at 1,800 to 2,100 cm⁻¹, which cells without them lack."]}, "run_times": ["r²SCAN+rVV10 relaxation, perturbation theory with a field and Allen–Feldman sums in our DFT code, 6 runs (100 to 102 atoms): 348 to 415 s each on 16 vCPUs (AMD EPYC)."]}